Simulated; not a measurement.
{"formula": "ScTiW2C3", "space_group": "Cm", "property": "electric field gradients and quadrupole couplings", "method": {"name": "r²SCAN", "program": "dft", "known_error": "In our tests on 74 crystals, 83 quadrupole couplings of various elements lay typically 10% from the measured ones, and within 25% four times in five, though small ones can be far off."}, "notes": ["The gradients are for atoms at rest. Vzz is the tensor's principal value of largest size. A coupling is the size of eQVzz/h, for the isotope's tabulated quadrupole moment Q (Stone, IAEA, INDC(NDS)-0833, 2021). A site's number counts its element's sites in the structure's order.", "Spin–orbit coupling is left out, which can move the gradients at and beside W. In our tests it moved some heavy elements' by next to nothing, and Bi's in Bi₂Se₃ by over half.", "We haven't compared a gradient at W1 and W2 with measurement, so the known error doesn't cover it."], "values": {"sites": {"Sc": {"Vzz_1e21_V_per_m2": 1.46, "asymmetry": 0.21, "Vzz_axis": "at 13° to its shortest bond (to C)", "isotope": "45Sc", "quadrupole_coupling_size_MHz": 7.79, "highest_NQR_line_MHz": 1.66}, "Ti": {"Vzz_1e21_V_per_m2": 2.0, "asymmetry": 0.14, "isotope": "49Ti", "quadrupole_coupling_size_MHz": 11.9, "highest_NQR_line_MHz": 2.55}, "W1": {"Vzz_1e21_V_per_m2": -33.4, "asymmetry": 0.27}, "W2": {"Vzz_1e21_V_per_m2": -32.4, "asymmetry": 0.31}, "C1": {"Vzz_1e21_V_per_m2": -0.42, "asymmetry": 0.22}, "C2": {"Vzz_1e21_V_per_m2": -1.82, "asymmetry": 0.05}, "C3": {"Vzz_1e21_V_per_m2": -0.72, "asymmetry": 0.16}}}, "structure": {"cell": {"a": 10.463, "b": 3.115, "c": 5.317, "beta": 104.1}, "sites": [["Sc", "2a", 0, 0, 0], ["Ti", "2a", 0.2427, 0, 0.7212], ["W", "2a", 0.4788, 0, 0.5033], ["W", "2a", 0.7543, 0, 0.2061], ["C", "2a", 0.3629, 0, 0.1044], ["C", "2a", 0.621, 0, 0.8442], ["C", "2a", 0.8641, 0, 0.6036]], "relaxed_in": "r²SCAN", "starting_structure": "a calculated one from the Open Quantum Materials Database"}, "ground_state": {"method": "r²SCAN", "program": "dft", "energy_above_hull_meV_per_atom": 53, "magnetic_order": "none"}, "notes_on_the_results": {"notes": ["At Ti, W1, W2, C1, C2 and C3, a coarser mesh of k-points may change the gradient by up to a quarter, or by 0.04 × 10²¹ V/m² where it is small."]}, "run_times": {"this_property": ["r²SCAN single point with electric field gradients, 2 runs (7 atoms): 17 s (2,304 k-points) and 35 s (5,120 k-points) on 16 vCPUs (AMD EPYC)."]}}